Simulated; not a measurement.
{"material": "amorphous Mg₀.₆Al₀.₄O₁.₂ on GaN", "family": "amorphous insulators on GaN and silicon carbide", "design": {"channel": "GaN", "host": "Mg", "guest": "Al", "share": 0.4, "nitrogen": 0}, "what": "one periodic stack of amorphous Mg₀.₆Al₀.₄O₁.₂ and GaN(0001), with two interfaces", "formula": "Al24Ga120Mg36H18N120O81", "method": "Quenched from the melt with the learned potential PET-MAD, and partly relaxed in r²SCAN with the channel's inner planes held. The barriers use this stack's line-up, HSE06 edges for the channel, and dielectric-dependent PBE0 edges for the vibrating glass. The channel is two mirrored halves, whose backs are capped with hydrogen and face each other across a gap.", "check_against_measurements": {"summary": "Barriers for holes were compared with 18 photoemission values from three groups, mostly of simple oxides on GaN. A change of insulator within one group's values was 0.63 eV off, against 1.03 eV for predicting no change, but among the metal oxides alone it was hardly better than predicting no change. Barriers for electrons failed the same check (1.6 eV off, no better than no change), and oxynitrides, the interface's own dipole and the other properties are unchecked.", "properties": {"barrier for holes": {"bar": "missed, with an error in a change of 0.63 eV, where 0.5 was allowed and predicting no change gives 1.03", "least_change_taken_as_resolved": "0.65 eV"}}, "failed": {"barrier for electrons": "an error in a change of 1.63 eV, against a bar of 0.50 and 1.60 for predicting no change"}}, "known_limit": "Against 12 measured cases on GaN and SiC, ten of this method's conduction edges were within about 0.8 eV, as often high as low. MgO's was about 3 eV too low, and that of an oxide of Al and Ti 1.5 eV too high. So a change in the barrier for electrons between insulators was no better than predicting none.", "caveats": ["By our own rule, a cell is partly crystallised if its cations' strongest Bragg peak is over half a perfect crystal's. Glassy ones have 0.15 to 0.4 of it, and some lie between.", "The hybrid's gaps of these glasses can miss those of real films by about 2 eV either way. Silica's is 9.9 eV against a measured 8.9 (Afanas'ev and Stesmans, 2000), and MgO's barriers on GaN are 2.3 eV for holes and 0.1 for electrons, against a measured 1.2 and 2.8 (Supardan and colleagues, 2019)."], "why_null": "On GaN, this method put the conduction edge about 3 eV too low for MgO, and 1.5 eV too high for an oxide of Al and Ti, so it gives no barrier for electrons for insulators like those.", "against_photoemission": "This very pair wasn't compared. In the check's MgO on GaN, the insulator's conduction edge over the channel's valence edge is 2.91 eV below one group's measured value, and the barrier for holes is 1.12 eV above one group's measured value. This design may miss by another amount.", "quench_ps": 13.8, "partly_crystallised": false, "strongest_bragg_peak_of_the_cations": 0.437, "barriers_ev": {"electrons": null, "holes": 1.434}, "r2scan_gap_at_one_k_point_ev": 2.312, "largest_force_left_ev_angstrom": 0.042, "structure_from_learned_potential": {"lattice_angstrom": [[9.567, 5.524, 0.0], [-9.567, 5.524, 0.0], [0.0, 0.0, 46.056]], "sites_fractional": [["Ga", 0.0032, 0.5009, 0.6096], ["Ga", 0.1704, 0.8337, 0.6088], ["Ga", 0.9975, 0.9972, 0.6094], ["Ga", 0.1668, 0.3296, 0.607], ["Ga", 0.3356, 0.6671, 0.6074], ["Ga", 0.3349, 0.1635, 0.6068], ["Ga", 0.4967, 0.4974, 0.6091], ["Ga", 0.6668, 0.8334, 0.6071], ["Ga", 0.5041, 0.0029, 0.607], ["Ga", 0.668, 0.3317, 0.611], ["Ga", 0.8344, 0.6707, 0.6109], ["Ga", 0.8354, 0.1689, 0.61], ["N", 0.1673, 0.6665, 0.595], ["N", 0.3342, 0.9988, 0.5938], ["N", 0.1662, 0.1611, 0.5948], ["N", 0.3326, 0.498, 0.5943], ["N", 0.5006, 0.8344, 0.5943], ["N", 0.5019, 0.3322, 0.5959], ["N", 0.6658, 0.6626, 0.5956], ["N", 0.8367, 0.0033, 0.5951], ["N", 0.6716, 0.1708, 0.5948], ["N", 0.8341, 0.5017, 0.5972], ["N", 0.0019, 0.8337, 0.5961], ["N", 0.0016, 0.3347, 0.5952], ["Ga", 0.1664, 0.6663, 0.5526], ["Ga", 0.3332, 0.9995, 0.552], ["Ga", 0.1661, 0.1654, 0.5523], ["Ga", 0.3335, 0.4998, 0.5522], ["Ga", 0.5001, 0.8335, 0.5521], ["Ga", 0.5011, 0.3336, 0.553], ["Ga", 0.6668, 0.6656, 0.553], ["Ga", 0.8344, 0.0013, 0.5527], ["Ga", 0.668, 0.1679, 0.5527], ["Ga", 0.8333, 0.5002, 0.5538], ["Ga", 0.0001, 0.8333, 0.5531], ["Ga", 0.9996, 0.3336, 0.5528], ["N", 0.0, 0.5, 0.5389], ["N", 0.1667, 0.8333, 0.5389], ["N", 0.0, 0.0, 0.5389], ["N", 0.1667, 0.3333, 0.5389], ["N", 0.3333, 0.6667, 0.5389], ["N", 0.3333, 0.1667, 0.5389], ["N", 0.5, 0.5, 0.5389], ["N", 0.6667, 0.8333, 0.5389], ["N", 0.5, 0.0, 0.5389], ["N", 0.6667, 0.3333, 0.5389], ["N", 0.8333, 0.6667, 0.5389], ["N", 0.8333, 0.1667, 0.5389], ["Ga", 0.0, 0.5, 0.4964], ["Ga", 0.1667, 0.8333, 0.4964], ["Ga", 0.0, 0.0, 0.4964], ["Ga", 0.1667, 0.3333, 0.4964], ["Ga", 0.3333, 0.6667, 0.4964], ["Ga", 0.3333, 0.1667, 0.4964], ["Ga", 0.5, 0.5, 0.4964], ["Ga", 0.6667, 0.8333, 0.4964], ["Ga", 0.5, 0.0, 0.4964], ["Ga", 0.6667, 0.3333, 0.4964], ["Ga", 0.8333, 0.6667, 0.4964], ["Ga", 0.8333, 0.1667, 0.4964], ["N", 0.1667, 0.6667, 0.4825], ["N", 0.3333, 1.0, 0.4825], ["N", 0.1667, 0.1667, 0.4825], ["N", 0.3333, 0.5, 0.4825], ["N", 0.5, 0.8333, 0.4825], ["N", 0.5, 0.3333, 0.4825], ["N", 0.6667, 0.6667, 0.4825], ["N", 0.8333, 1.0, 0.4825], ["N", 0.6667, 0.1667, 0.4825], ["N", 0.8333, 0.5, 0.4825], ["N", 0.0, 0.8333, 0.4825], ["N", 1.0, 0.3333, 0.4825], ["Ga", 0.1667, 0.6667, 0.44], ["Ga", 0.3333, 1.0, 0.44], ["Ga", 0.1667, 0.1667, 0.44], ["Ga", 0.3333, 0.5, 0.44], ["Ga", 0.5, 0.8333, 0.44], ["Ga", 0.5, 0.3333, 0.44], ["Ga", 0.6667, 0.6667, 0.44], ["Ga", 0.8333, 1.0, 0.44], ["Ga", 0.6667, 0.1667, 0.44], ["Ga", 0.8333, 0.5, 0.44], ["Ga", 0.0, 0.8333, 0.44], ["Ga", 1.0, 0.3333, 0.44], ["N", 0.0, 0.5, 0.4261], ["N", 0.1667, 0.8333, 0.4261], ["N", 0.0, 0.0, 0.4261], ["N", 0.1667, 0.3333, 0.4261], ["N", 0.3333, 0.6667, 0.4261], ["N", 0.3333, 0.1667, 0.4261], ["N", 0.5, 0.5, 0.4261], ["N", 0.6667, 0.8333, 0.4261], ["N", 0.5, 0.0, 0.4261], ["N", 0.6667, 0.3333, 0.4261], ["N", 0.8333, 0.6667, 0.4261], ["N", 0.8333, 0.1667, 0.4261], ["Ga", 0.0, 0.5, 0.3836], ["Ga", 0.1667, 0.8333, 0.3836], ["Ga", 0.0, 0.0, 0.3836], ["Ga", 0.1667, 0.3333, 0.3836], ["Ga", 0.3333, 0.6667, 0.3836], ["Ga", 0.3333, 0.1667, 0.3836], ["Ga", 0.5, 0.5, 0.3836], ["Ga", 0.6667, 0.8333, 0.3836], ["Ga", 0.5, 0.0, 0.3836], ["Ga", 0.6667, 0.3333, 0.3836], ["Ga", 0.8333, 0.6667, 0.3836], ["Ga", 0.8333, 0.1667, 0.3836], ["N", 0.1667, 0.6667, 0.3697], ["N", 0.3333, 1.0, 0.3697], ["N", 0.1667, 0.1667, 0.3697], ["N", 0.3333, 0.5, 0.3697], ["N", 0.5, 0.8333, 0.3697], ["N", 0.5, 0.3333, 0.3697], ["N", 0.6667, 0.6667, 0.3697], ["N", 0.8333, 1.0, 0.3697], ["N", 0.6667, 0.1667, 0.3697], ["N", 0.8333, 0.5, 0.3697], ["N", 0.0, 0.8333, 0.3697], ["N", 1.0, 0.3333, 0.3697], ["H", 0.3333, 1.0, 0.3476], ["H", 0.1667, 0.1667, 0.3476], ["H", 0.3333, 0.5, 0.3476], ["H", 0.5, 0.8333, 0.3476], ["H", 0.6667, 0.6667, 0.3476], ["H", 0.6667, 0.1667, 0.3476], ["H", 0.8333, 0.5, 0.3476], ["H", 0.0, 0.8333, 0.3476], ["H", 1.0, 0.3333, 0.3476], ["Ga", 0.9987, 0.5005, 0.003], ["Ga", 0.1642, 0.831, 0.0011], ["Ga", 0.9991, 0.0008, 0.9992], ["Ga", 0.1655, 0.3329, 0.0022], ["Ga", 0.3286, 0.6653, 0.0029], ["Ga", 0.3336, 0.1635, 0.0016], ["Ga", 0.4933, 0.4966, 0.0001], ["Ga", 0.664, 0.83, 0.9964], ["Ga", 0.4971, 0.9992, 0.9991], ["Ga", 0.6674, 0.3369, 0.0003], ["Ga", 0.827, 0.6628, 0.9987], ["Ga", 0.8279, 0.1636, 0.9992], ["N", 0.1638, 0.6674, 0.0159], ["N", 0.3314, 0.9966, 0.0146], ["N", 0.1655, 0.1649, 0.0142], ["N", 0.3294, 0.4987, 0.0156], ["N", 0.5004, 0.8339, 0.0127], ["N", 0.4979, 0.3321, 0.0138], ["N", 0.663, 0.6651, 0.0128], ["N", 0.8303, 0.9968, 0.0125], ["N", 0.6626, 0.1655, 0.0135], ["N", 0.8323, 0.5027, 0.015], ["N", 0.9956, 0.8317, 0.0124], ["N", 0.9962, 0.3298, 0.0139], ["Ga", 0.1665, 0.6671, 0.0576], ["Ga", 0.3337, 0.9994, 0.0568], ["Ga", 0.1663, 0.166, 0.0567], ["Ga", 0.3333, 0.4997, 0.0573], ["Ga", 0.5014, 0.8343, 0.0558], ["Ga", 0.5002, 0.3336, 0.0564], ["Ga", 0.6665, 0.6671, 0.0556], ["Ga", 0.8326, 0.9992, 0.0555], ["Ga", 0.6662, 0.1665, 0.056], ["Ga", 0.8328, 0.5008, 0.0569], ["Ga", 0.999, 0.8328, 0.0558], ["Ga", 0.9991, 0.3323, 0.0567], ["N", 0.0, 0.5, 0.0703], ["N", 0.1667, 0.8333, 0.0703], ["N", 0.0, 0.0, 0.0703], ["N", 0.1667, 0.3333, 0.0703], ["N", 0.3333, 0.6667, 0.0703], ["N", 0.3333, 0.1667, 0.0703], ["N", 0.5, 0.5, 0.0703], ["N", 0.6667, 0.8333, 0.0703], ["N", 0.5, 0.0, 0.0703], ["N", 0.6667, 0.3333, 0.0703], ["N", 0.8333, 0.6667, 0.0703], ["N", 0.8333, 0.1667, 0.0703], ["Ga", 0.0, 0.5, 0.1128], ["Ga", 0.1667, 0.8333, 0.1128], ["Ga", 0.0, 0.0, 0.1128], ["Ga", 0.1667, 0.3333, 0.1128], ["Ga", 0.3333, 0.6667, 0.1128], ["Ga", 0.3333, 0.1667, 0.1128], ["Ga", 0.5, 0.5, 0.1128], ["Ga", 0.6667, 0.8333, 0.1128], ["Ga", 0.5, 0.0, 0.1128], ["Ga", 0.6667, 0.3333, 0.1128], ["Ga", 0.8333, 0.6667, 0.1128], ["Ga", 0.8333, 0.1667, 0.1128], ["N", 0.1667, 0.6667, 0.1267], ["N", 0.3333, 1.0, 0.1267], ["N", 0.1667, 0.1667, 0.1267], ["N", 0.3333, 0.5, 0.1267], ["N", 0.5, 0.8333, 0.1267], ["N", 0.5, 0.3333, 0.1267], ["N", 0.6667, 0.6667, 0.1267], ["N", 0.8333, 1.0, 0.1267], ["N", 0.6667, 0.1667, 0.1267], ["N", 0.8333, 0.5, 0.1267], ["N", 0.0, 0.8333, 0.1267], ["N", 1.0, 0.3333, 0.1267], ["Ga", 0.1667, 0.6667, 0.1692], ["Ga", 0.3333, 1.0, 0.1692], ["Ga", 0.1667, 0.1667, 0.1692], ["Ga", 0.3333, 0.5, 0.1692], ["Ga", 0.5, 0.8333, 0.1692], ["Ga", 0.5, 0.3333, 0.1692], ["Ga", 0.6667, 0.6667, 0.1692], ["Ga", 0.8333, 1.0, 0.1692], ["Ga", 0.6667, 0.1667, 0.1692], ["Ga", 0.8333, 0.5, 0.1692], ["Ga", 0.0, 0.8333, 0.1692], ["Ga", 1.0, 0.3333, 0.1692], ["N", 0.0, 0.5, 0.1831], ["N", 0.1667, 0.8333, 0.1831], ["N", 0.0, 0.0, 0.1831], ["N", 0.1667, 0.3333, 0.1831], ["N", 0.3333, 0.6667, 0.1831], ["N", 0.3333, 0.1667, 0.1831], ["N", 0.5, 0.5, 0.1831], ["N", 0.6667, 0.8333, 0.1831], ["N", 0.5, 0.0, 0.1831], ["N", 0.6667, 0.3333, 0.1831], ["N", 0.8333, 0.6667, 0.1831], ["N", 0.8333, 0.1667, 0.1831], ["Ga", 0.0, 0.5, 0.2256], ["Ga", 0.1667, 0.8333, 0.2256], ["Ga", 0.0, 0.0, 0.2256], ["Ga", 0.1667, 0.3333, 0.2256], ["Ga", 0.3333, 0.6667, 0.2256], ["Ga", 0.3333, 0.1667, 0.2256], ["Ga", 0.5, 0.5, 0.2256], ["Ga", 0.6667, 0.8333, 0.2256], ["Ga", 0.5, 0.0, 0.2256], ["Ga", 0.6667, 0.3333, 0.2256], ["Ga", 0.8333, 0.6667, 0.2256], ["Ga", 0.8333, 0.1667, 0.2256], ["N", 0.1667, 0.6667, 0.2395], ["N", 0.3333, 1.0, 0.2395], ["N", 0.1667, 0.1667, 0.2395], ["N", 0.3333, 0.5, 0.2395], ["N", 0.5, 0.8333, 0.2395], ["N", 0.5, 0.3333, 0.2395], ["N", 0.6667, 0.6667, 0.2395], ["N", 0.8333, 1.0, 0.2395], ["N", 0.6667, 0.1667, 0.2395], ["N", 0.8333, 0.5, 0.2395], ["N", 0.0, 0.8333, 0.2395], ["N", 1.0, 0.3333, 0.2395], ["H", 0.3333, 1.0, 0.2616], ["H", 0.1667, 0.1667, 0.2616], ["H", 0.3333, 0.5, 0.2616], ["H", 0.5, 0.8333, 0.2616], ["H", 0.6667, 0.6667, 0.2616], ["H", 0.6667, 0.1667, 0.2616], ["H", 0.8333, 0.5, 0.2616], ["H", 0.0, 0.8333, 0.2616], ["H", 1.0, 0.3333, 0.2616], ["Mg", 0.5267, 0.9905, 0.7216], ["Mg", 0.9826, 0.5258, 0.8872], ["O", 0.1433, 0.6582, 0.8607], ["O", 0.8438, 0.5449, 0.8607], ["Al", 0.8972, 0.1829, 0.8717], ["Mg", 0.3932, 0.486, 0.7851], ["O", 0.9448, 0.1899, 0.9086], ["Mg", 0.0003, 0.7156, 0.8415], ["O", 0.8368, 0.3854, 0.9169], ["Mg", 0.4955, 0.3325, 0.6691], ["O", 0.1527, 0.4875, 0.92], ["Mg", 0.7121, 0.2944, 0.8829], ["O", 0.2204, 0.2187, 0.9106], ["O", 0.9025, 0.8956, 0.7631], ["O", 0.2229, 0.0305, 0.7575], ["O", 0.4964, 0.6496, 0.6937], ["Mg", 0.6649, 0.1859, 0.9407], ["Al", 0.8447, 0.2213, 0.7284], ["Mg", 0.2304, 0.3043, 0.8391], ["O", 0.8011, 0.8622, 0.6947], ["Mg", 0.3257, 0.6395, 0.7238], ["O", 0.4553, 0.4658, 0.6487], ["O", 0.3085, 0.1313, 0.9612], ["Mg", 0.9321, 0.0148, 0.8283], ["Al", 0.2091, 0.0209, 0.8338], ["O", 0.9635, 0.2268, 0.702], ["Al", 0.2317, 0.1696, 0.7769], ["Mg", 0.145, 0.3313, 0.8945], ["O", 0.6672, 0.3391, 0.6522], ["O", 0.0035, 0.5132, 0.963], ["Mg", 0.6101, 0.6282, 0.9342], ["O", 0.86, 0.687, 0.6513], ["O", 0.8197, 0.1616, 0.9592], ["Mg", 0.0928, 0.0434, 0.8863], ["Mg", 0.1855, 0.6711, 0.6673], ["Mg", 0.0752, 0.8754, 0.7802], ["Mg", 0.842, 0.0119, 0.935], ["O", 0.2762, 0.0106, 0.9084], ["O", 0.397, 0.307, 0.7876], ["Mg", 0.843, 0.5102, 0.666], ["O", 0.4625, 0.4973, 0.9613], ["Mg", 0.8138, 0.6735, 0.7651], ["Al", 0.7525, 0.8194, 0.8844], ["Mg", 0.976, 0.8113, 0.9343], ["Mg", 0.665, 0.1551, 0.6708], ["O", 0.0045, 0.6806, 0.7572], ["O", 0.8919, 0.126, 0.7999], ["O", 0.2219, 0.4678, 0.6915], ["O", 0.1035, 0.2084, 0.7596], ["Al", 0.6288, 0.8131, 0.6796], ["O", 0.0191, 0.0216, 0.958], ["O", 0.0121, 0.5073, 0.6504], ["Al", 0.8525, 0.5085, 0.9439], ["Mg", 0.3864, 0.2079, 0.8913], ["O", 0.4264, 0.902, 0.8586], ["O", 0.044, 0.8379, 0.7017], ["Mg", 0.8526, 0.0535, 0.6773], ["Mg", 0.5889, 0.3627, 0.8025], ["O", 0.7974, 0.0571, 0.7446], ["O", 0.9107, 0.3432, 0.8645], ["O", 0.5396, 0.9546, 0.8005], ["Mg", 0.0383, 0.3287, 0.7867], ["O", 0.1534, 0.2935, 0.6465], ["O", 0.6786, 0.2697, 0.8208], ["O", 0.7463, 0.4599, 0.769], ["O", 0.3352, 0.6538, 0.6472], ["O", 0.2992, 0.6455, 0.9633], ["Al", 0.3798, 0.8714, 0.8211], ["Al", 0.6707, 0.5163, 0.8683], ["O", 0.1161, 0.0604, 0.8071], ["O", 0.5035, 0.0374, 0.6456], ["O", 0.0347, 0.157, 0.8585], ["O", 0.618, 0.5259, 0.8318], ["Al", 0.3481, 0.9984, 0.6625], ["O", 0.3051, 0.7765, 0.9157], ["O", 0.2026, 0.173, 0.699], ["Al", 0.4973, 0.7934, 0.7837], ["O", 0.3809, 0.0177, 0.6994], ["O", 0.9079, 0.9083, 0.9062], ["O", 0.69, 0.2144, 0.715], ["O", 0.3614, 0.4921, 0.7422], ["O", 0.3216, 0.1468, 0.6492], ["Mg", 0.4905, 0.8079, 0.933], ["O", 0.0973, 0.9008, 0.8603], ["Al", 0.1832, 0.1747, 0.9473], ["O", 0.8194, 0.6494, 0.9572], ["O", 0.4835, 0.0072, 0.9579], ["Mg", 0.2981, 0.6202, 0.8889], ["Al", 0.5897, 0.9844, 0.8775], ["Mg", 0.034, 0.3531, 0.6686], ["Al", 0.032, 0.6851, 0.7185], ["Mg", 0.6972, 0.3976, 0.7263], ["O", 0.7386, 0.0676, 0.8545], ["O", 0.5748, 0.3545, 0.8846], ["O", 0.2152, 0.4056, 0.8058], ["O", 0.5395, 0.4048, 0.7077], ["O", 0.5867, 0.7019, 0.7942], ["O", 0.9392, 0.3628, 0.7529], ["O", 0.6029, 0.1132, 0.9012], ["O", 0.009, 0.9995, 0.6528], ["Mg", 0.9686, 0.3335, 0.9379], ["Al", 0.1708, 0.158, 0.6626], ["O", 0.4881, 0.8127, 0.7453], ["O", 0.6699, 0.6547, 0.7395], ["O", 0.8757, 0.5362, 0.7069], ["Mg", 0.7084, 0.113, 0.8141], ["O", 0.1801, 0.3285, 0.9608], ["Mg", 0.216, 0.0172, 0.7168], ["Al", 0.9249, 0.8324, 0.6755], ["Mg", 0.1913, 0.549, 0.8289], ["O", 0.6389, 0.8798, 0.8983], ["O", 0.1875, 0.6888, 0.7095], ["O", 0.6968, 0.3595, 0.9614], ["Al", 0.315, 0.5078, 0.945], ["Al", 0.3203, 0.9835, 0.9434], ["Mg", 0.7358, 0.8532, 0.7367], ["O", 0.2462, 0.4601, 0.8633], ["O", 0.7779, 0.8359, 0.8461], ["Al", 0.5188, 0.5385, 0.7225], ["O", 0.841, 0.1866, 0.6499], ["O", 0.0098, 0.657, 0.9202], ["O", 0.2979, 0.1757, 0.8532], ["O", 0.207, 0.8441, 0.6485], ["Al", 0.1606, 0.6606, 0.9402], ["O", 0.6894, 0.8412, 0.6451], ["O", 0.4317, 0.6129, 0.9173], ["Al", 0.9308, 0.0646, 0.767], ["Mg", 0.243, 0.8491, 0.8822], ["Mg", 0.171, 0.3102, 0.7205], ["O", 0.339, 0.7075, 0.8052], ["Al", 0.7118, 0.7013, 0.8194], ["O", 0.1762, 0.829, 0.9602], ["Al", 0.3628, 0.5346, 0.6673], ["Mg", 0.856, 0.416, 0.8321], ["O", 0.6874, 0.6439, 0.8938], ["O", 0.6642, 0.829, 0.9559], ["Al", 0.9254, 0.4998, 0.7706], ["O", 0.2434, 0.906, 0.8138], ["O", 0.003, 0.4899, 0.8037], ["O", 0.8809, 0.7261, 0.8071], ["O", 0.6371, 0.9688, 0.6904]]}, "structure_after_r2scan": {"lattice_angstrom": [[9.567, 5.524, 0.0], [-9.567, 5.524, 0.0], [0.0, 0.0, 46.056]], "sites_fractional": [["Ga", 0.0041, 0.5011, 0.6098], ["Ga", 0.1717, 0.8339, 0.609], ["Ga", 0.9986, 0.997, 0.6097], ["Ga", 0.1672, 0.3292, 0.6073], ["Ga", 0.3365, 0.6672, 0.6077], ["Ga", 0.3356, 0.1636, 0.607], ["Ga", 0.4974, 0.4975, 0.6094], ["Ga", 0.6667, 0.8322, 0.6072], ["Ga", 0.505, 0.0031, 0.6072], ["Ga", 0.6687, 0.3319, 0.6112], ["Ga", 0.8354, 0.6711, 0.6111], ["Ga", 0.8363, 0.1686, 0.6106], ["N", 0.1683, 0.6667, 0.595], ["N", 0.3352, 0.9993, 0.5938], ["N", 0.167, 0.161, 0.5948], ["N", 0.3331, 0.4978, 0.5944], ["N", 0.5011, 0.8347, 0.5943], ["N", 0.5025, 0.3323, 0.596], ["N", 0.6667, 0.662, 0.5954], ["N", 0.8373, 0.0026, 0.5954], ["N", 0.6728, 0.171, 0.595], ["N", 0.8351, 0.5019, 0.5972], ["N", 0.0029, 0.8338, 0.5961], ["N", 0.0021, 0.3345, 0.5953], ["Ga", 0.1665, 0.6665, 0.5528], ["Ga", 0.3333, 0.9995, 0.5521], ["Ga", 0.1662, 0.1654, 0.5525], ["Ga", 0.3335, 0.4998, 0.5525], ["Ga", 0.5, 0.8337, 0.5523], ["Ga", 0.5012, 0.3337, 0.5532], ["Ga", 0.6669, 0.6654, 0.5531], ["Ga", 0.8345, 0.0014, 0.5531], ["Ga", 0.6682, 0.1681, 0.553], ["Ga", 0.8334, 0.5003, 0.554], ["Ga", 0.0002, 0.8334, 0.5533], ["Ga", 0.9997, 0.3335, 0.5531], ["N", 0.0, 0.5, 0.5389], ["N", 0.1667, 0.8333, 0.5389], ["N", 0.0, 0.0, 0.5389], ["N", 0.1667, 0.3333, 0.5389], ["N", 0.3333, 0.6667, 0.5389], ["N", 0.3333, 0.1667, 0.5389], ["N", 0.5, 0.5, 0.5389], ["N", 0.6667, 0.8333, 0.5389], ["N", 0.5, 0.0, 0.5389], ["N", 0.6667, 0.3333, 0.5389], ["N", 0.8333, 0.6667, 0.5389], ["N", 0.8333, 0.1667, 0.5389], ["Ga", 0.0, 0.5, 0.4964], ["Ga", 0.1667, 0.8333, 0.4964], ["Ga", 0.0, 0.0, 0.4964], ["Ga", 0.1667, 0.3333, 0.4964], ["Ga", 0.3333, 0.6667, 0.4964], ["Ga", 0.3333, 0.1667, 0.4964], ["Ga", 0.5, 0.5, 0.4964], ["Ga", 0.6667, 0.8333, 0.4964], ["Ga", 0.5, 0.0, 0.4964], ["Ga", 0.6667, 0.3333, 0.4964], ["Ga", 0.8333, 0.6667, 0.4964], ["Ga", 0.8333, 0.1667, 0.4964], ["N", 0.1667, 0.6667, 0.4825], ["N", 0.3333, 1.0, 0.4825], ["N", 0.1667, 0.1667, 0.4825], ["N", 0.3333, 0.5, 0.4825], ["N", 0.5, 0.8333, 0.4825], ["N", 0.5, 0.3333, 0.4825], ["N", 0.6667, 0.6667, 0.4825], ["N", 0.8333, 1.0, 0.4825], ["N", 0.6667, 0.1667, 0.4825], ["N", 0.8333, 0.5, 0.4825], ["N", 0.0, 0.8333, 0.4825], ["N", 1.0, 0.3333, 0.4825], ["Ga", 0.1667, 0.6667, 0.44], ["Ga", 0.3333, 1.0, 0.44], ["Ga", 0.1667, 0.1667, 0.44], ["Ga", 0.3333, 0.5, 0.44], ["Ga", 0.5, 0.8333, 0.44], ["Ga", 0.5, 0.3333, 0.44], ["Ga", 0.6667, 0.6667, 0.44], ["Ga", 0.8333, 1.0, 0.44], ["Ga", 0.6667, 0.1667, 0.44], ["Ga", 0.8333, 0.5, 0.44], ["Ga", 0.0, 0.8333, 0.44], ["Ga", 1.0, 0.3333, 0.44], ["N", 0.0, 0.5, 0.4261], ["N", 0.1667, 0.8333, 0.4261], ["N", 0.0, 0.0, 0.4261], ["N", 0.1667, 0.3333, 0.4261], ["N", 0.3333, 0.6667, 0.4261], ["N", 0.3333, 0.1667, 0.4261], ["N", 0.5, 0.5, 0.4261], ["N", 0.6667, 0.8333, 0.4261], ["N", 0.5, 0.0, 0.4261], ["N", 0.6667, 0.3333, 0.4261], ["N", 0.8333, 0.6667, 0.4261], ["N", 0.8333, 0.1667, 0.4261], ["Ga", 0.0, 0.5, 0.3836], ["Ga", 0.1667, 0.8333, 0.3836], ["Ga", 0.0, 0.0, 0.3836], ["Ga", 0.1667, 0.3333, 0.3836], ["Ga", 0.3333, 0.6667, 0.3836], ["Ga", 0.3333, 0.1667, 0.3836], ["Ga", 0.5, 0.5, 0.3836], ["Ga", 0.6667, 0.8333, 0.3836], ["Ga", 0.5, 0.0, 0.3836], ["Ga", 0.6667, 0.3333, 0.3836], ["Ga", 0.8333, 0.6667, 0.3836], ["Ga", 0.8333, 0.1667, 0.3836], ["N", 0.1667, 0.6667, 0.3697], ["N", 0.3333, 1.0, 0.3697], ["N", 0.1667, 0.1667, 0.3697], ["N", 0.3333, 0.5, 0.3697], ["N", 0.5, 0.8333, 0.3697], ["N", 0.5, 0.3333, 0.3697], ["N", 0.6667, 0.6667, 0.3697], ["N", 0.8333, 1.0, 0.3697], ["N", 0.6667, 0.1667, 0.3697], ["N", 0.8333, 0.5, 0.3697], ["N", 0.0, 0.8333, 0.3697], ["N", 1.0, 0.3333, 0.3697], ["H", 0.3333, 1.0, 0.3476], ["H", 0.1667, 0.1667, 0.3476], ["H", 0.3333, 0.5, 0.3476], ["H", 0.5, 0.8333, 0.3476], ["H", 0.6667, 0.6667, 0.3476], ["H", 0.6667, 0.1667, 0.3476], ["H", 0.8333, 0.5, 0.3476], ["H", 0.0, 0.8333, 0.3476], ["H", 1.0, 0.3333, 0.3476], ["Ga", 0.999, 0.5019, 0.003], ["Ga", 0.1646, 0.8333, 0.0012], ["Ga", 0.0007, 0.0036, 0.9991], ["Ga", 0.167, 0.3347, 0.0018], ["Ga", 0.3286, 0.6668, 0.0032], ["Ga", 0.3345, 0.1636, 0.0006], ["Ga", 0.4939, 0.4986, 0.9998], ["Ga", 0.6657, 0.832, 0.9969], ["Ga", 0.4974, 0.0002, 0.999], ["Ga", 0.6677, 0.3384, 0.0003], ["Ga", 0.828, 0.6643, 0.9988], ["Ga", 0.8284, 0.165, 0.999], ["N", 0.1638, 0.6691, 0.016], ["N", 0.3325, 0.9979, 0.0146], ["N", 0.1676, 0.1672, 0.0141], ["N", 0.3302, 0.5004, 0.0156], ["N", 0.501, 0.8352, 0.0129], ["N", 0.4978, 0.3333, 0.0136], ["N", 0.6638, 0.6661, 0.013], ["N", 0.8319, 0.9991, 0.0127], ["N", 0.663, 0.1667, 0.0135], ["N", 0.8328, 0.5038, 0.0152], ["N", 0.9961, 0.8339, 0.0126], ["N", 0.9974, 0.3314, 0.0138], ["Ga", 0.1663, 0.6673, 0.0575], ["Ga", 0.3339, 0.9997, 0.0566], ["Ga", 0.1667, 0.1664, 0.0564], ["Ga", 0.3333, 0.4998, 0.0571], ["Ga", 0.5015, 0.8346, 0.0558], ["Ga", 0.4999, 0.3336, 0.0561], ["Ga", 0.6665, 0.6671, 0.0555], ["Ga", 0.8328, 0.9995, 0.0554], ["Ga", 0.6661, 0.1666, 0.0559], ["Ga", 0.8328, 0.5009, 0.0568], ["Ga", 0.9989, 0.8331, 0.0557], ["Ga", 0.9993, 0.3324, 0.0564], ["N", 0.0, 0.5, 0.0703], ["N", 0.1667, 0.8333, 0.0703], ["N", 0.0, 0.0, 0.0703], ["N", 0.1667, 0.3333, 0.0703], ["N", 0.3333, 0.6667, 0.0703], ["N", 0.3333, 0.1667, 0.0703], ["N", 0.5, 0.5, 0.0703], ["N", 0.6667, 0.8333, 0.0703], ["N", 0.5, 0.0, 0.0703], ["N", 0.6667, 0.3333, 0.0703], ["N", 0.8333, 0.6667, 0.0703], ["N", 0.8333, 0.1667, 0.0703], ["Ga", 0.0, 0.5, 0.1128], ["Ga", 0.1667, 0.8333, 0.1128], ["Ga", 0.0, 0.0, 0.1128], ["Ga", 0.1667, 0.3333, 0.1128], ["Ga", 0.3333, 0.6667, 0.1128], ["Ga", 0.3333, 0.1667, 0.1128], ["Ga", 0.5, 0.5, 0.1128], ["Ga", 0.6667, 0.8333, 0.1128], ["Ga", 0.5, 0.0, 0.1128], ["Ga", 0.6667, 0.3333, 0.1128], ["Ga", 0.8333, 0.6667, 0.1128], ["Ga", 0.8333, 0.1667, 0.1128], ["N", 0.1667, 0.6667, 0.1267], ["N", 0.3333, 1.0, 0.1267], ["N", 0.1667, 0.1667, 0.1267], ["N", 0.3333, 0.5, 0.1267], ["N", 0.5, 0.8333, 0.1267], ["N", 0.5, 0.3333, 0.1267], ["N", 0.6667, 0.6667, 0.1267], ["N", 0.8333, 1.0, 0.1267], ["N", 0.6667, 0.1667, 0.1267], ["N", 0.8333, 0.5, 0.1267], ["N", 0.0, 0.8333, 0.1267], ["N", 1.0, 0.3333, 0.1267], ["Ga", 0.1667, 0.6667, 0.1692], ["Ga", 0.3333, 1.0, 0.1692], ["Ga", 0.1667, 0.1667, 0.1692], ["Ga", 0.3333, 0.5, 0.1692], ["Ga", 0.5, 0.8333, 0.1692], ["Ga", 0.5, 0.3333, 0.1692], ["Ga", 0.6667, 0.6667, 0.1692], ["Ga", 0.8333, 1.0, 0.1692], ["Ga", 0.6667, 0.1667, 0.1692], ["Ga", 0.8333, 0.5, 0.1692], ["Ga", 0.0, 0.8333, 0.1692], ["Ga", 1.0, 0.3333, 0.1692], ["N", 0.0, 0.5, 0.1831], ["N", 0.1667, 0.8333, 0.1831], ["N", 0.0, 0.0, 0.1831], ["N", 0.1667, 0.3333, 0.1831], ["N", 0.3333, 0.6667, 0.1831], ["N", 0.3333, 0.1667, 0.1831], ["N", 0.5, 0.5, 0.1831], ["N", 0.6667, 0.8333, 0.1831], ["N", 0.5, 0.0, 0.1831], ["N", 0.6667, 0.3333, 0.1831], ["N", 0.8333, 0.6667, 0.1831], ["N", 0.8333, 0.1667, 0.1831], ["Ga", 0.0, 0.5, 0.2256], ["Ga", 0.1667, 0.8333, 0.2256], ["Ga", 0.0, 0.0, 0.2256], ["Ga", 0.1667, 0.3333, 0.2256], ["Ga", 0.3333, 0.6667, 0.2256], ["Ga", 0.3333, 0.1667, 0.2256], ["Ga", 0.5, 0.5, 0.2256], ["Ga", 0.6667, 0.8333, 0.2256], ["Ga", 0.5, 0.0, 0.2256], ["Ga", 0.6667, 0.3333, 0.2256], ["Ga", 0.8333, 0.6667, 0.2256], ["Ga", 0.8333, 0.1667, 0.2256], ["N", 0.1667, 0.6667, 0.2395], ["N", 0.3333, 1.0, 0.2395], ["N", 0.1667, 0.1667, 0.2395], ["N", 0.3333, 0.5, 0.2395], ["N", 0.5, 0.8333, 0.2395], ["N", 0.5, 0.3333, 0.2395], ["N", 0.6667, 0.6667, 0.2395], ["N", 0.8333, 1.0, 0.2395], ["N", 0.6667, 0.1667, 0.2395], ["N", 0.8333, 0.5, 0.2395], ["N", 0.0, 0.8333, 0.2395], ["N", 1.0, 0.3333, 0.2395], ["H", 0.3333, 1.0, 0.2616], ["H", 0.1667, 0.1667, 0.2616], ["H", 0.3333, 0.5, 0.2616], ["H", 0.5, 0.8333, 0.2616], ["H", 0.6667, 0.6667, 0.2616], ["H", 0.6667, 0.1667, 0.2616], ["H", 0.8333, 0.5, 0.2616], ["H", 0.0, 0.8333, 0.2616], ["H", 1.0, 0.3333, 0.2616], ["Mg", 0.5336, 0.9958, 0.7222], ["Mg", 0.9867, 0.5287, 0.8878], ["O", 0.1497, 0.6639, 0.862], ["O", 0.8475, 0.5497, 0.8616], ["Al", 0.9045, 0.189, 0.8719], ["Mg", 0.3981, 0.4912, 0.7857], ["O", 0.9501, 0.196, 0.9088], ["Mg", 0.0009, 0.7204, 0.8423], ["O", 0.8366, 0.3858, 0.917], ["Mg", 0.4967, 0.3335, 0.6698], ["O", 0.1554, 0.4974, 0.92], ["Mg", 0.7131, 0.2965, 0.8823], ["O", 0.2273, 0.2282, 0.9108], ["O", 0.9065, 0.9009, 0.7636], ["O", 0.2266, 0.0352, 0.7576], ["O", 0.5005, 0.6534, 0.6943], ["Mg", 0.6667, 0.1911, 0.9402], ["Al", 0.8491, 0.2282, 0.7294], ["Mg", 0.2386, 0.312, 0.8398], ["O", 0.8063, 0.8674, 0.6946], ["Mg", 0.3314, 0.645, 0.7246], ["O", 0.4546, 0.4649, 0.6489], ["O", 0.3104, 0.1293, 0.9607], ["Mg", 0.9407, 0.0201, 0.8287], ["Al", 0.2186, 0.0289, 0.8338], ["O", 0.968, 0.2353, 0.7029], ["Al", 0.2372, 0.1744, 0.7771], ["Mg", 0.15, 0.3388, 0.8946], ["O", 0.6686, 0.341, 0.6523], ["O", 0.0021, 0.5149, 0.9631], ["Mg", 0.6108, 0.6382, 0.9342], ["O", 0.863, 0.6883, 0.6514], ["O", 0.8203, 0.1645, 0.9592], ["Mg", 0.1022, 0.0479, 0.8868], ["Mg", 0.1876, 0.6723, 0.6679], ["Mg", 0.078, 0.8812, 0.7803], ["Mg", 0.8459, 0.0171, 0.9347], ["O", 0.27, 0.0132, 0.9079], ["O", 0.402, 0.3121, 0.7882], ["Mg", 0.8447, 0.5114, 0.6664], ["O", 0.4644, 0.5056, 0.9612], ["Mg", 0.8161, 0.6778, 0.766], ["Al", 0.7599, 0.8268, 0.8849], ["Mg", 0.9795, 0.8141, 0.9346], ["Mg", 0.6665, 0.1571, 0.6712], ["O", 0.0075, 0.6848, 0.7575], ["O", 0.8981, 0.1316, 0.8004], ["O", 0.2269, 0.4695, 0.6914], ["O", 0.1086, 0.2136, 0.7599], ["Al", 0.6331, 0.8161, 0.68], ["O", 0.0221, 0.0277, 0.9582], ["O", 0.014, 0.5086, 0.6505], ["Al", 0.8516, 0.5101, 0.9437], ["Mg", 0.3922, 0.2144, 0.8919], ["O", 0.4326, 0.8982, 0.8598], ["O", 0.0474, 0.8394, 0.7016], ["Mg", 0.8565, 0.061, 0.6799], ["Mg", 0.5926, 0.3671, 0.8039], ["O", 0.803, 0.0626, 0.7446], ["O", 0.9199, 0.3499, 0.8646], ["O", 0.5498, 0.9597, 0.8012], ["Mg", 0.0443, 0.3344, 0.7874], ["O", 0.1503, 0.2896, 0.6464], ["O", 0.6828, 0.2748, 0.8227], ["O", 0.7503, 0.4646, 0.77], ["O", 0.3359, 0.6544, 0.6473], ["O", 0.2961, 0.6476, 0.9639], ["Al", 0.3907, 0.8773, 0.8218], ["Al", 0.6748, 0.5225, 0.8693], ["O", 0.1232, 0.0655, 0.8072], ["O", 0.5056, 0.0393, 0.6457], ["O", 0.0418, 0.1629, 0.8589], ["O", 0.6226, 0.5323, 0.8329], ["Al", 0.3504, 0.9996, 0.6628], ["O", 0.3079, 0.7968, 0.9183], ["O", 0.2029, 0.1733, 0.699], ["Al", 0.5053, 0.799, 0.7841], ["O", 0.3861, 0.0221, 0.6994], ["O", 0.9153, 0.9133, 0.9064], ["O", 0.6939, 0.2187, 0.7156], ["O", 0.3667, 0.4967, 0.7426], ["O", 0.3228, 0.147, 0.6492], ["Mg", 0.4967, 0.8218, 0.9344], ["O", 0.1021, 0.9069, 0.8595], ["Al", 0.1884, 0.1778, 0.947], ["O", 0.8223, 0.6522, 0.9577], ["O", 0.4849, 0.0036, 0.9578], ["Mg", 0.3028, 0.6311, 0.8885], ["Al", 0.5961, 0.9891, 0.8782], ["Mg", 0.0385, 0.3562, 0.669], ["Al", 0.0346, 0.6872, 0.7189], ["Mg", 0.7007, 0.4023, 0.7272], ["O", 0.744, 0.0753, 0.8554], ["O", 0.5802, 0.3616, 0.8857], ["O", 0.2207, 0.4117, 0.8064], ["O", 0.5427, 0.4079, 0.7081], ["O", 0.5948, 0.7073, 0.7943], ["O", 0.9427, 0.3682, 0.754], ["O", 0.599, 0.1156, 0.9013], ["O", 0.0123, 0.9981, 0.6525], ["Mg", 0.9706, 0.337, 0.938], ["Al", 0.172, 0.1577, 0.6626], ["O", 0.495, 0.8177, 0.7457], ["O", 0.6767, 0.6592, 0.7391], ["O", 0.879, 0.5384, 0.7072], ["Mg", 0.7158, 0.1202, 0.8149], ["O", 0.184, 0.333, 0.9606], ["Mg", 0.2199, 0.0197, 0.7171], ["Al", 0.9281, 0.8341, 0.6756], ["Mg", 0.1979, 0.5554, 0.8295], ["O", 0.6519, 0.8922, 0.8999], ["O", 0.1903, 0.6903, 0.71], ["O", 0.6964, 0.3617, 0.9615], ["Al", 0.3171, 0.5153, 0.9449], ["Al", 0.3197, 0.9694, 0.9409], ["Mg", 0.7415, 0.8576, 0.7373], ["O", 0.2542, 0.4684, 0.8639], ["O", 0.7837, 0.8422, 0.8467], ["Al", 0.5236, 0.5427, 0.723], ["O", 0.8422, 0.1864, 0.6504], ["O", 0.0097, 0.6585, 0.9204], ["O", 0.3051, 0.182, 0.8536], ["O", 0.2105, 0.8449, 0.6485], ["Al", 0.1585, 0.6627, 0.9409], ["O", 0.6796, 0.8266, 0.645], ["O", 0.434, 0.6278, 0.9178], ["Al", 0.9354, 0.0702, 0.7675], ["Mg", 0.2459, 0.8561, 0.8816], ["Mg", 0.1751, 0.313, 0.7208], ["O", 0.3474, 0.7134, 0.8057], ["Al", 0.7171, 0.7068, 0.8202], ["O", 0.1714, 0.8289, 0.9606], ["Al", 0.369, 0.5403, 0.6678], ["Mg", 0.8619, 0.4225, 0.8328], ["O", 0.6905, 0.6509, 0.8944], ["O", 0.6673, 0.8328, 0.9567], ["Al", 0.9293, 0.5054, 0.7716], ["O", 0.2608, 0.9194, 0.8145], ["O", 0.0085, 0.4972, 0.8044], ["O", 0.8857, 0.7314, 0.8078], ["O", 0.6414, 0.9721, 0.6904]]}, "definitions": "The barrier for holes is the channel's valence edge less the insulator's, and that for electrons is the insulator's conduction edge less the channel's. By our own rule, the glass's valence edge passes over one filled level for every 20 anions, which in oxides usually puts it 0.2 to 0.7 eV under the highest, and with nitrogen can put it further. Its conduction edge passes over up to as many empty levels that are spread over fewer than ten atoms.", "run_times": ["r²SCAN and HSE06 on the channel's crystal (4 atoms): 11 s on 16 vCPUs (Intel Xeon).", "melt, quench and vibrations of the glass with PET-MAD, 6 runs (132 atoms): 1,480 to 3,333 s each on 4 vCPUs (AMD EPYC, Intel Xeon).", "r²SCAN relaxation of the glass in the DFT code, 6 runs (132 atoms): 103 to 296 s each on 16 vCPUs (AMD EPYC).", "levels of the glass in the DFT code, once with HSE06 and twice with dielectric-dependent PBE0, 6 runs (132 atoms): 271 to 443 s each on 16 vCPUs (AMD EPYC).", "melt and quench of the insulator on the channel with PET-MAD, 10 runs (309 atoms): 927 to 2,450 s each on 16 vCPUs (AMD EPYC, Intel Xeon).", "r²SCAN relaxation of the stack in the DFT code, 10 runs (399 atoms): 358 to 1,023 s each on 16 vCPUs (AMD EPYC, Intel Xeon)."]}